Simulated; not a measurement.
{"formula": "SmCuSi", "space_group": "P6_3/mmc", "property": "band gap", "method": {"name": "HSE06, without phonons or spin–orbit coupling", "program": "our DFT code", "known_error": "In our tests HSE06 closed several narrow gaps, of up to 0.3 eV, and an optical one of 0.75 eV. A zero can also be false where the real crystal has a lower symmetry."}, "notes": ["The remaining notes are on the crystal's structure and ground state.", "Sm is calculated as trivalent, with its 4f electrons held in the core, so their moment and levels are left out. Its PAW file is pslibrary's, regenerated with an added f projector that was set by agreement with VASP."], "caution": "The crystal's structure or ground state is in some doubt; see the notes after the results.", "structure": {"cell": {"a": 4.138, "c": 7.915}, "sites": [["Sm", "2a", 0, 0, 0], ["Cu", "2c", "1/3", "2/3", 0.25], ["Si", "2d", "1/3", "2/3", 0.75]], "relaxed_in": "r²SCAN", "starting_structure": "a measured one from the Crystallography Open Database"}, "values": {"band_gap_eV": 0.0}, "ground_state": {"method": "r²SCAN", "program": "our DFT code", "energy_above_hull_meV_per_atom": 0, "band_gap_eV": 0.0, "magnetic_order_without_4f_moments": "none"}, "notes_on_the_results": {"notes": ["The remaining notes are on the crystal's structure and ground state.", "Learned potentials relaxed some other structures of this formula and put them higher, and DFT didn't calculate them, so one may still be lower."]}, "run_times": {"this_property": ["Our DFT code, HSE06 single point with band energies (6 atoms, 196 k-points, bands at 5 k-points): 94 s on 16 vCPUs (AMD EPYC)."]}}